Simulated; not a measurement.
{"formula": "Ba2HCl2F", "space_group": "P4/nmm", "property": "orbital make-up of the electronic states", "method": {"name": "r²SCAN, with Löwdin's projections of the states", "program": "our DFT code", "known_error": "In our tests on 61 crystals, our DFT code and VASP agreed within 0.05 eV on a centre and 1 point on a share nine times in ten, but another choice of orbitals often changes a share by 10 to 60% of itself, and typically moves a centre by 0.1 eV, or by 0.3 for an early metal's d and 0.7 for a metal's p."}, "notes": ["Our DFT code projects the states on free atoms' orbitals, made orthogonal by Löwdin's method, and our own script averages over energy, so counts and shares are approximate.", "A shell's centre is the mean energy of the middle 80% of its filled states, over all its element's atoms, and its marks are the means around their 10% and 90% points. Its count includes its share of the bonds, so a formally empty shell has one too.", "What a shell has below the lowest energy that is counted, as in the 2s bands of N, O and F, is left out, so its count can be short.", "Energies are from the valence-band top, and states are counted down to −12 eV, or −17 for Ba 5p. A shell may have gaps between its marks, so its centre is a mean and needn't be a level. Weight in a distant band can pull a mark far out, and the centre too.", "The shares of the highest filled and the lowest empty state are means over any states that are degenerate with them. Those within 0.3 eV can differ, since a flatter band nearby can outweigh that state.", "The rest of the states lies in shells that aren't named, such as most elements' outer s, or in no orbital, as between the atoms. Most metals' empty p shells aren't projected on, so their neighbours' counts and shares take in part of that weight.", "The empty d shell of Ba is projected on for the shares, and not for the counts.", "The d shell of Ba is wide enough to take in part of the neighbours' states, so its weight in the filled states can be too high.", "These states are calculated without spin–orbit coupling, which would split Ba 5p.", "The remaining notes are on the crystal's structure and ground state.", "The gap of a halide in r²SCAN is typically 25 to 35% too narrow, by our tests."], "structure": {"origin_choice": 2, "cell": {"a": 4.403, "c": 14.471}, "sites": [["Ba", "2c", 0.25, 0.25, 0.1036], ["Ba", "2c", 0.25, 0.25, 0.6021], ["H", "2a", 0.75, 0.25, 0], ["Cl", "2c", 0.25, 0.25, 0.3254], ["Cl", "2c", 0.25, 0.25, 0.8264], ["F", "2b", 0.75, 0.25, 0.5]], "relaxed_in": "r²SCAN", "starting_structure": "a calculated one, made by putting other elements into a structure from the Materials Project or the Crystallography Open Database and relaxing it with the learned potential PET-OMat"}, "values": {"filled_shells": {"Ba 5p": {"electrons_per_atom": 6.0, "centre_eV": -11.12, "lower_mark_eV": -11.4, "upper_mark_eV": -10.6}, "H 1s": {"electrons_per_atom": 1.7, "centre_eV": -0.12, "lower_mark_eV": -1.9, "upper_mark_eV": 0.0}, "Cl 3p": {"electrons_per_atom": 5.8, "centre_eV": -2.2, "lower_mark_eV": -2.9, "upper_mark_eV": -1.8}, "F 2p": {"electrons_per_atom": 5.8, "centre_eV": -3.63, "lower_mark_eV": -4.0, "upper_mark_eV": -3.0}}, "shares_within_0.3_eV_of_the_valence_band_top_percent": {"H 1s": 57, "Ba 5d": 25, "Cl 3p": 9, "the rest": 9}, "shares_within_0.3_eV_of_the_conduction_band_bottom_percent": {"Ba 5d": 93, "Cl 3p": 1, "the rest": 6}, "shares_of_the_highest_filled_state_percent": {"H 1s": 54, "Cl 3p": 22, "Ba 5d": 10, "the rest": 15}, "shares_of_the_lowest_empty_state_percent": {"Ba 5d": 93, "the rest": 7}}, "ground_state": {"method": "r²SCAN", "program": "our DFT code", "energy_above_hull_meV_per_atom": 0, "magnetic_order": "none"}, "notes_on_the_results": {"notes": ["The highest energy at which Ba 5p holds most of the states is −10.81 eV, and the next band begins 6.75 eV above that."]}, "run_times": {"this_property": ["Our DFT code, r²SCAN single point with density of states, 2 runs (12 atoms, 108 k-points, 676-point k-mesh for the density of states): 9 to 23 s each on 16 vCPUs.", "Of these, the runs added for the analysis of the shells (methods run: r²SCAN) used 6.1 vCPU-minutes.", "Of these, the runs added for the analysis of the band edges (methods run: r²SCAN) used 2.4 vCPU-minutes.", "A calculation may also rest on runs that weren't added for it."]}}